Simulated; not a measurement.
{"formula": "SrBiTeO6", "space_group": "P-31c", "property": "magnetic ground state among collinear orders", "method": {"name": "r²SCAN", "program": "dft", "known_error": "On insulators without a U in our tests, it told rightly whether a magnet has a net moment or is an antiferromagnet in 124 of 135, missed measured ordered moments by 0.4 μB on average, and gave an order to 9 of 22 that really have none. Its competing phases and elements may have used any of our builds. Put on one zero, their energies agreed within 0.13 meV per atom in nine of ten, but about one magnetic run in fifty ended in another state."}, "notes": ["The moments are spins alone, and a site's is that within a sphere whose radius is about 0.4 of its atom's shortest bond.", "The values leave out spin–orbit coupling.", "By the formula's charges, its Bi or Te has a partly filled s shell, so in the real crystal those ions may split into two valences, and have no moments. In our tests the lowest forms of BaBiO₃, SrBiO₃ and BiO₂ had two Bi sites and no moments."], "caution": "Some of these results are doubtful; see the notes after them.", "structure": {"cell": {"a": 5.583, "c": 10.432}, "sites": [["Sr", "2b", 0, 0, 0], ["Bi", "2c", "1/3", "2/3", 0.25], ["Te", "2d", "2/3", "1/3", 0.25], ["O", "12i", 0.0405, 0.3911, 0.6432]], "relaxed_in": "r²SCAN", "starting_structure": "a calculated one from the Alexandria database"}, "values": {"magnetic_order": "antiferromagnetic", "kind_of_order_is_decided_in_this_method": true, "net_moment_μB_per_formula_unit": 0.0, "site_moments_μB": {"Bi": [0.12, -0.12], "O": [0.12, -0.12, 0.1, -0.1]}, "list_of_orders": [{"order": "spins opposed in 2/3 of the O–O pairs at 2.75 Å, half at 3.34 Å and none at 3.37 Å", "energy_meV_per_magnetic_atom": -2.4}, {"order": "the ground state's order (spins opposed in 2/3 of the O–O pairs at 2.75 Å, 1/3 at 3.34 Å and none at 3.37 Å)", "energy_meV_per_magnetic_atom": -2.4}, {"order": "spins opposed in 2/3 of the O–O pairs at 2.75 Å, 2/3 at 3.34 Å and none at 3.37 Å", "energy_meV_per_magnetic_atom": -2.3}, {"order": "spins opposed in none of the O–O pairs at 2.75 Å, half at 3.34 Å and none at 3.37 Å", "energy_meV_per_magnetic_atom": 0.0}, {"order": "parallel spins", "energy_meV_per_magnetic_atom": 0}]}, "ground_state": {"method": "r²SCAN", "program": "dft", "energy_above_hull_meV_per_atom": 66}, "notes_on_the_results": {"notes": ["By their coarse meshes of k-points, the list's energies can be several meV off.", "Spins are parallel out to 2.65 Å, and opposed in 2/3 of the O–O pairs at 2.75 Å and in 2/3 at 2.82 Å. Each spin is spread over several atoms or lies between them. The spin density's absolute value adds up to 0.98 μB per formula unit, and the moments within atomic spheres, without their signs, to 0.76. The state that counts as parallel spins has a net moment of 0.92 μB per formula unit.", "This is the lowest state found from seven collinear starts. The list's distances and energies, per Bi or O atom, are from rougher runs with fewer k-points, on the structure relaxed from parallel spins. With the full k-points, and relaxed only where that promised a gain, this state lies 2.3 meV per Bi or O atom below parallel spins. Relaxing this order promised next to no gain, so its structure is the one to which the parallel start relaxed. The list leaves out the starts that lost their opposed spins, or that were compared only on other k-points, and some higher states.", "The ground state's band edges weren't searched for again with spin–orbit coupling, so its gap with that may be too wide.", "In r²SCAN, a gap as narrow as this crystal's is often half the real one, or less."]}}